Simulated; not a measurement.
{"formula": "Fe4Co", "space_group": "I4/mmm", "property": "magnetocrystalline anisotropy and orbital moments", "method": {"name": "r²SCAN with spin–orbit coupling, in the projected form, by second variation, summed by tetrahedra", "program": "dft", "known_error": "On 20 ferromagnetic metals in our tests, given their measured structures and orders, it had the measured easy direction for 16 and the anisotropy constant within a factor of two for 10, but another order can reverse its sign. r²SCAN has no unique form for spins that can tilt. On 60 random magnets with small cells, in the DFT code but with smearing, older PAW data and coarser k-meshes, the spin–orbit part in its multicollinear form, which we trust less, differed from the projected form's by a median of 21%, and had the other sign for 6. In the projected form, second variation came within 10% of self-consistent runs for 56 of the 58 of those that had both."}, "notes": ["The anisotropy is for 0 K, and includes the dipolar energy. We haven't tested the orbital moments against measurements.", "An element's sites are numbered as they come in the structure.", "The remaining notes are on the crystal's structure and ground state.", "r²SCAN can give a metal moments that are too large, or that the real one lacks, and can choose the wrong order."], "caution": "Some of these results are doubtful; see the notes after them.", "structure": {"cell": {"a": 2.835, "c": 14.357}, "sites": [["Fe", "4e", 0, 0, 0.2003], ["Fe", "4e", 0, 0, 0.4022], ["Co", "2a", 0, 0, 0]], "relaxed_in": "r²SCAN", "starting_structure": "a calculated one from the Alexandria database"}, "values": {"anisotropy_constant_MJ_per_m3": 0.0038, "anisotropy_energy_meV_per_magnetic_atom": 0.0003, "easy_axis": "c", "direction_is_clear_of_the_k_point_error": false, "spin_magnetisation_T": 2.52, "orbital_moments_μB": {"spins along c": {"Fe1": 0.049, "Fe2": 0.048, "Co": 0.066}, "spins along a": {"Fe1": 0.048, "Fe2": 0.048, "Co": 0.067}}}, "ground_state": {"method": "r²SCAN", "program": "dft", "energy_above_hull_meV_per_atom": 0, "magnetic_order": "ferromagnetic"}, "notes_on_the_results": {"notes": ["Spin–orbit coupling is added to the collinear state by second variation. In r²SCAN the spin moments within atomic spheres are Fe1 2.76, Fe2 2.91, Co 1.90 μB. The magnetic atoms are taken to be those of Fe1, Fe2 and Co.", "The easy axis comes out as c. Spins at right angles to it, along a, cost 0.0003 meV per magnetic atom more, so K = 0.0038 MJ/m³, to within about 0.0273 from the k-points and how they are summed. K is too near its error, so which direction is easier isn't settled.", "In meV per magnetic atom, the energy along a less that along c is made of +0.0002 from spin–orbit coupling in second variation with smearing, +0.0007 from removing the smearing and −0.0006 from the dipolar fields between the atoms (without a sample's shape). Half the change in each element's spin–orbit energy is Fe +0.0023, Co −0.0023. That splits what two elements cause together equally between them, and would add up to the first part if second order were exact. The shares leave out what removing the smearing adds, so they are at best a rough guide to which element causes the anisotropy.", "Orbital moments are means over a site's atoms, projected on orthogonalised (Löwdin) atomic orbitals, in second variation, and positive where parallel to the atom's spin.", "The anisotropy field 2|K|/M would be 0.0038 T and the hardness 0.03, but no field, magnetic hardness or energy product is given as a value, since K's sign isn't settled.", "The elements' parts nearly cancel, so second variation may be far off a self-consistent result.", "The dipolar part is summed over the spin density of the run without spin–orbit coupling. It leaves out each atom's field on itself, taking an atom to be all the points that lie nearest to it.", "In its projected form, r²SCAN sees the spin density only along the direction that is being tested, so a tilt of the spins away from that direction has no exchange field.", "By the DFT code's own check, second variation's spin–orbit part may be off even in sign, through terms of higher order in the coupling or too coarse a k-mesh.", "The finest k-mesh has 5,400 points. The directions' energies are summed on it by tetrahedra, which have no smearing but converge more slowly with the k-mesh. The density, the spin and orbital moments and the elements' shares have a Gaussian smearing of 0.1 eV. The PAW data and the cutoff, of 561 eV, are the defaults of the DFT code."]}, "run_times": {"this_property": ["r²SCAN single point (5 atoms, 675 k-points, spin-polarised): 10 s on 4 vCPUs (Intel Xeon).", "NumPy and SciPy, dipolar sum over the spin density: 2 s on 4 vCPUs (Intel Xeon).", "r²SCAN single point with force-theorem magnetic anisotropy, continued from the converged state (5 atoms, 675 k-points, 5,400-point k-mesh for the non-self-consistent bands, spin-polarised): 86 s on 4 vCPUs (Intel Xeon).", "Together these used 6.5 vCPU-minutes."]}}